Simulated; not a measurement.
{"material": "amorphous SiO₂/largely crystalline HfO₂ with an oxide layer of Yb", "family": "dipole layers between amorphous silica and largely crystalline hafnia", "design": {"dopant": "Yb", "codopant": null, "share": 50}, "added_cations_1e14_per_cm2": {"Yb": 7.26}, "method": "Learned potentials made this structure. NEP89 quenched the two films, and PET-MAD relaxed them, and then, with every mass set to 25 u, melted the middle of the stack at 5000 K, held it at 3200 K for 4.5 ps, cooled it to 1400 K in 9 ps and then to 100 K, and relaxed it. r²SCAN in VASP at 420 eV (PAW, Γ point, dipole correction) then relaxed it for up to 12 steps, towards 0.12 eV/Å. Atoms tagged 0 stayed where the potentials put them, and those tagged 2 moved as one body. A threshold shift is the vacuum step of a blank, which is the same stack with a layer of HfO₂, less this stack's. The learned potential is poor for open 4f shells, so it melted Lu in place of Yb, and only the DFT relaxation tells the two apart. There Yb is trivalent, with its 4f electrons held in the core, so their levels are left out of the gap. Our DFT code has no PAW file of Eu, Gd or Yb with 4f in the core, so VASP calculated these cells. The undoped ones are our DFT code's.", "check_against_measurements": "This method missed its check: for six elements, differences between mean shifts were 0.32 V off, where 0.25 was allowed and predicting no change gives 0.44. That supports a large change's direction, and not its size. The other quantities are unchecked. No measured shift was compared for Yb.", "limits": "There is no silicon channel, gate metal or fixed charge, and the layer was put at the interface by hand. The potentials have no explicit long-range electrostatics. PET-MAD's energies favour large dipoles more than r²SCAN's do, so it probably exaggerates differences between layers. The slab's free faces can set its gap. The melt's height is fixed by an assumed volume for each oxide, which the added thickness mostly repeats.", "note": "This is one small glass. Its step scatters from glass to glass by 0.6 to 1.2 V, depending on the layer, so only the mean of many is a prediction. A state's shares are of its weight inside VASP's PAW spheres, and another division would give other shares.", "zero_of_the_shifts": "The blank only adds HfO₂ to HfO₂, which should shift nothing, yet its vacuum step lies 0.26 ± 0.05 V from that of the stack with no layer, for an unknown cause. So the zero of these shifts is unsure by about that much, and those from the blank were mostly more negative than the measured ones.", "threshold_shift_of_all_cells_V": {"mean": -0.272, "standard_error": 0.088, "cells": 127, "mean_from_the_stack_with_no_layer": -0.004}, "r2SCAN": {"vacuum_step_hafnia_less_silica_eV": -0.726, "slab_gap_eV": 4.216, "highest_filled_state_shares": {"Si": 0.0, "O": 0.87, "Hf": 0.11, "Yb": 0.02}, "lowest_empty_state_shares": {"Si": 0.0, "O": 0.15, "Hf": 0.78, "Yb": 0.06}, "threshold_shift_V": -0.802, "largest_force_left_eV_per_angstrom": 0.186, "dopants": {"Yb": {"effective_coordination_number": 5.46, "oxygen_bond_angstrom": 2.195, "share_of_its_oxygens_on_Si": 0.44, "share_of_its_oxygens_on_Hf": 0.61}}, "Si_O_Si_bridges": 41, "oxygens_on_one_Si": 14, "O_O_bonds": 0}, "structure_from_the_learned_potentials": {"cell_angstrom": [10.5, 10.5, 29.0], "elements": "Si O O O O O O O O O Si O Si O O Si Si Si O O O O Si O O O O O Si O O Si O O O Si Si O O O O O O O O Si O Si O O Si Si Si O Si Si Si Si O O Si O O Si O O O Si O O Si O O O Hf Hf Hf O O Hf Hf O O O O Hf O O O Hf O O Hf O O O Hf O O Hf Hf Hf O Hf O O O O Hf O Hf O O O Hf Hf O O O O Hf O Hf O Hf O O O O Hf O O O O O O O Hf O O O O Hf Hf Yb O Yb O O O Yb O Yb O Yb O Yb O O Yb O Yb O O", "tags": "10111111100010110000100100100100111111000100100010111111100011001100011121121111111122221112121212122121122122222111212221212212122211211121122211111111111111111111", "positions_angstrom": [[6.849, 4.143, 11.78], [1.604, 3.578, 8.652], [9.071, 1.655, 9.505], [7.7, 5.451, 12.096], [5.971, 3.706, 13.114], [8.132, 9.758, 9.94], [6.97, 10.482, 12.254], [5.676, 4.612, 10.666], [5.639, 9.125, 10.424], [5.848, 6.997, 9.015], [1.526, 3.075, 7.119], [8.261, 9.441, 5.388], [9.238, 2.31, 10.946], [1.726, 1.472, 7.054], [9.992, 6.612, 11.98], [6.902, 0.373, 13.806], [8.939, 3.014, 6.034], [4.393, 4.19, 7.061], [9.164, 0.213, 7.511], [5.529, 4.785, 6.003], [4.017, 0.575, 10.661], [5.599, 0.946, 6.217], [9.341, 0.075, 5.893], [9.937, 1.234, 11.928], [7.541, 5.536, 7.572], [2.897, 3.779, 6.456], [9.598, 7.143, 15.664], [0.413, 10.182, 5.632], [8.28, 0.438, 8.831], [4.27, 8.929, 13.025], [4.138, 5.215, 8.294], [7.196, 8.347, 6.02], [2.064, 4.31, 11.164], [7.665, 8.027, 11.849], [0.574, 9.765, 10.498], [0.368, 10.379, 12.004], [1.411, 8.889, 9.382], [3.486, 2.382, 12.447], [1.435, 9.415, 7.872], [3.192, 10.084, 5.983], [8.231, 4.339, 5.331], [1.598, 2.925, 16.331], [5.116, 2.912, 7.757], [6.744, 0.899, 8.546], [8.37, 6.628, 9.779], [7.1, 5.345, 6.013], [7.702, 2.66, 7.058], [7.386, 6.855, 8.516], [2.981, 8.826, 9.89], [7.171, 6.848, 5.332], [1.286, 3.292, 10.201], [4.858, 5.811, 9.638], [2.86, 1.294, 11.506], [7.797, 2.907, 11.403], [4.301, 9.752, 9.78], [8.487, 6.699, 11.406], [7.073, 9.347, 11.115], [1.708, 10.411, 6.615], [7.702, 8.119, 7.55], [9.097, 1.572, 5.242], [5.454, 2.832, 14.497], [6.276, 2.76, 15.874], [4.488, 10.1, 8.212], [6.295, 1.896, 7.355], [0.828, 7.414, 9.262], [10.24, 3.557, 10.645], [5.653, 8.899, 6.038], [4.717, 10.113, 6.603], [10.487, 3.394, 6.545], [1.75, 1.78, 10.435], [3.203, 7.749, 13.216], [3.745, 6.206, 10.698], [4.832, 6.194, 23.757], [6.728, 8.095, 17.827], [7.981, 4.328, 19.526], [6.271, 9.697, 22.231], [2.794, 4.471, 16.171], [7.043, 6.243, 19.94], [1.884, 7.665, 12.279], [7.833, 0.98, 19.696], [7.788, 8.125, 19.592], [3.728, 9.882, 19.735], [3.869, 2.743, 19.945], [1.547, 6.136, 15.78], [2.39, 6.196, 23.706], [1.02, 2.696, 22.226], [10.082, 9.696, 23.757], [5.156, 0.947, 21.94], [6.522, 9.698, 20.036], [5.233, 2.7, 18.427], [6.561, 2.644, 20.109], [10.405, 7.946, 21.943], [8.004, 1.524, 16.225], [5.157, 7.945, 21.944], [3.655, 6.243, 13.514], [10.406, 4.447, 21.942], [0.338, 2.962, 17.926], [2.39, 2.696, 23.699], [9.368, 7.83, 18.257], [8.936, 4.444, 23.334], [6.273, 2.696, 22.236], [0.096, 6.379, 17.36], [10.082, 6.195, 23.757], [0.084, 9.677, 18.404], [4.038, 9.537, 16.085], [5.156, 4.445, 21.943], [2.432, 0.944, 21.744], [9.063, 2.499, 19.307], [1.021, 6.197, 22.231], [2.39, 9.7, 23.704], [3.684, 4.444, 23.332], [7.641, 2.699, 23.713], [7.684, 4.441, 21.75], [6.744, 1.08, 17.943], [2.649, 4.562, 19.679], [3.042, 7.753, 16.351], [7.684, 0.951, 21.75], [1.285, 2.847, 19.927], [7.683, 7.946, 21.75], [4.831, 9.695, 23.755], [3.684, 0.944, 23.329], [1.022, 0.949, 18.167], [6.27, 6.195, 22.233], [6.589, 4.314, 18.161], [3.685, 7.944, 23.333], [7.641, 9.699, 23.704], [9.056, 9.873, 19.71], [2.434, 4.447, 21.745], [9.342, 2.77, 16.615], [8.935, 7.945, 23.333], [10.084, 2.694, 23.754], [10.405, 0.945, 21.939], [6.981, 9.742, 14.951], [1.328, 6.173, 20.146], [4.831, 2.693, 23.758], [9.463, 4.98, 18.323], [2.289, 8.443, 14.517], [2.662, 1.054, 19.559], [7.641, 6.197, 23.706], [1.194, 9.636, 20.074], [1.482, 4.827, 17.947], [2.433, 7.945, 21.749], [1.021, 9.696, 22.229], [8.936, 0.945, 23.334], [8.136, 8.56, 16.278], [4.012, 6.016, 19.798], [5.312, 6.118, 18.14], [5.402, 1.199, 14.011], [1.947, 0.298, 12.509], [1.389, 8.088, 17.69], [3.56, 10.412, 14.269], [3.953, 4.167, 17.827], [1.438, 6.328, 10.82], [4.022, 3.555, 14.715], [5.057, 9.819, 18.082], [3.988, 1.209, 17.92], [0.279, 7.58, 13.846], [10.252, 9.434, 13.132], [7.998, 1.471, 14.226], [3.874, 4.501, 12.363], [9.11, 10.325, 16.913], [2.696, 7.9, 19.694], [4.073, 7.923, 18.081], [4.191, 6.164, 16.252]]}, "structure_after_r2SCAN": {"cell_angstrom": [10.5, 10.5, 29.0], "elements": "Si O O O O O O O O O Si O Si O O Si Si Si O O O O Si O O O O O Si O O Si O O O Si Si O O O O O O O O Si O Si O O Si Si Si O Si Si Si Si O O Si O O Si O O O Si O O Si O O O Hf Hf Hf O O Hf Hf O O O O Hf O O O Hf O O Hf O O O Hf O O Hf Hf Hf O Hf O O O O Hf O Hf O O O Hf Hf O O O O Hf O Hf O Hf O O O O Hf O O O O O O O Hf O O O O Hf Hf Yb O Yb O O O Yb O Yb O Yb O Yb O O Yb O Yb O O", "tags": "10111111100010110000100100100100111111000100100010111111100011001100011121121111111122221112121212122121122122222111212221212212122211211121122211111111111111111111", "positions_angstrom": [[6.906, 4.222, 11.658], [1.604, 3.578, 8.652], [9.072, 1.684, 9.467], [7.769, 5.508, 12.009], [6.007, 3.887, 12.988], [8.166, 9.785, 9.957], [7.024, 10.61, 12.239], [5.77, 4.616, 10.515], [5.69, 9.173, 10.423], [5.848, 6.997, 9.015], [1.526, 3.075, 7.119], [8.261, 9.441, 5.388], [9.252, 2.337, 10.908], [1.726, 1.472, 7.054], [10.044, 6.715, 12.007], [7.076, 0.653, 13.762], [8.939, 3.014, 6.034], [4.393, 4.19, 7.061], [9.164, 0.213, 7.511], [5.529, 4.785, 6.003], [4.062, 0.607, 10.64], [5.599, 0.946, 6.217], [9.341, 0.075, 5.893], [9.979, 1.269, 11.877], [7.541, 5.536, 7.572], [2.897, 3.779, 6.456], [9.769, 7.553, 15.699], [0.413, 10.182, 5.632], [8.28, 0.438, 8.831], [4.48, 8.829, 12.921], [4.138, 5.215, 8.294], [7.196, 8.347, 6.02], [2.091, 4.304, 11.169], [7.706, 8.096, 11.863], [0.589, 9.783, 10.468], [0.405, 10.412, 11.97], [1.442, 8.89, 9.384], [3.531, 2.348, 12.465], [1.435, 9.415, 7.872], [3.192, 10.084, 5.983], [8.231, 4.339, 5.331], [1.709, 3.708, 16.108], [5.116, 2.912, 7.757], [6.744, 0.899, 8.546], [8.407, 6.702, 9.762], [7.1, 5.345, 6.013], [7.702, 2.66, 7.058], [7.386, 6.855, 8.516], [3.014, 8.844, 9.889], [7.171, 6.848, 5.332], [1.287, 3.324, 10.194], [4.884, 5.798, 9.632], [2.879, 1.337, 11.435], [7.816, 2.94, 11.356], [4.339, 9.76, 9.78], [8.548, 6.79, 11.392], [7.106, 9.417, 11.146], [1.708, 10.411, 6.615], [7.702, 8.119, 7.55], [9.097, 1.572, 5.242], [5.582, 3.115, 14.435], [6.5, 3.233, 15.734], [4.488, 10.1, 8.212], [6.295, 1.896, 7.355], [0.883, 7.405, 9.287], [10.246, 3.598, 10.624], [5.653, 8.899, 6.038], [4.717, 10.113, 6.603], [10.487, 3.394, 6.545], [1.775, 1.816, 10.38], [3.274, 7.811, 13.172], [3.81, 6.17, 10.752], [5.111, 6.916, 23.574], [6.965, 8.756, 17.716], [8.196, 4.994, 19.372], [6.55, 10.419, 22.048], [3.024, 5.135, 15.944], [7.29, 6.928, 19.778], [1.956, 7.775, 12.222], [8.07, 1.672, 19.54], [8.029, 8.826, 19.457], [3.987, 10.597, 19.522], [4.13, 3.45, 19.728], [1.708, 6.784, 15.736], [2.67, 6.918, 23.523], [1.3, 3.418, 22.042], [10.362, 10.418, 23.574], [5.435, 1.669, 21.756], [6.777, 10.407, 19.879], [5.481, 3.387, 18.217], [6.811, 3.354, 19.926], [10.684, 8.668, 21.76], [8.273, 2.082, 16.095], [5.436, 8.667, 21.761], [3.422, 6.226, 13.569], [10.686, 5.169, 21.758], [0.555, 3.653, 17.764], [2.67, 3.418, 23.516], [9.629, 8.488, 18.203], [9.216, 5.166, 23.151], [6.553, 3.418, 22.052], [0.378, 7.008, 17.388], [10.362, 6.917, 23.574], [0.334, 10.378, 18.265], [4.108, 10.171, 15.874], [5.435, 5.167, 21.76], [2.711, 1.666, 21.56], [9.296, 3.173, 19.141], [1.301, 6.919, 22.048], [2.67, 10.422, 23.521], [3.963, 5.166, 23.148], [7.92, 3.421, 23.53], [7.963, 5.163, 21.567], [7.009, 1.719, 17.782], [2.924, 5.237, 19.506], [3.214, 8.413, 16.252], [7.963, 1.673, 21.567], [1.551, 3.537, 19.763], [7.962, 8.668, 21.566], [5.11, 10.417, 23.572], [3.964, 1.666, 23.146], [1.257, 1.652, 17.993], [6.55, 6.917, 22.05], [6.854, 4.993, 17.964], [3.964, 8.666, 23.149], [7.92, 10.421, 23.521], [9.295, 10.593, 19.532], [2.713, 5.169, 21.562], [9.546, 3.385, 16.461], [9.215, 8.667, 23.15], [10.364, 3.416, 23.571], [10.684, 1.667, 21.756], [7.086, 10.018, 14.886], [1.568, 6.894, 19.936], [5.111, 3.415, 23.574], [9.747, 5.577, 18.229], [2.468, 8.759, 14.346], [2.916, 1.758, 19.368], [7.92, 6.919, 23.523], [1.461, 10.371, 19.908], [1.777, 5.471, 17.816], [2.713, 8.667, 21.566], [1.3, 10.418, 22.046], [9.216, 1.667, 23.15], [8.409, 9.075, 16.207], [4.258, 6.697, 19.588], [5.558, 6.801, 17.941], [5.597, 1.491, 13.975], [1.991, 0.324, 12.417], [1.622, 8.798, 17.581], [3.813, 10.592, 13.89], [4.231, 4.832, 17.57], [1.466, 6.346, 10.868], [4.158, 3.85, 14.626], [5.3, 10.509, 17.865], [4.245, 1.9, 17.73], [0.441, 7.704, 13.897], [10.298, 9.508, 13.133], [8.192, 1.751, 14.116], [3.875, 4.506, 12.401], [9.357, 10.911, 16.741], [2.965, 8.614, 19.523], [4.34, 8.614, 17.909], [4.394, 6.864, 16.055]]}, "run_times": ["melt and quench of 2 cells with the learned potential PET-MAD, 64 runs (164 atoms): 2,050 to 5,884 s each on 4 vCPUs (AMD EPYC, Intel Xeon).", "r²SCAN relaxation in VASP, 128 runs (164 atoms): 921 to 14,231 s each on 16 vCPUs (AMD EPYC, Intel Xeon).", "HSE06 single point in VASP, 4 runs (164 atoms): 1,206 to 1,840 s each on 16 vCPUs (AMD EPYC)."]}